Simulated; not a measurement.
{"formula": "Cs2PuCl6", "space_group": "Fm-3m", "property": "magnetic ground state among collinear orders", "method": {"name": "r²SCAN+U (U = 1 eV on Pu)", "program": "dft", "known_error": "Our tests don't give its error for the magnetic order of a compound of Np or Pu, and it can choose the wrong order, or give one to a crystal that really has none."}, "notes": ["The moments are spins alone, and a site's is that within a sphere whose radius is about 0.4 of its atom's shortest bond.", "The values with spin–orbit coupling rest on a further run, with no atom moved and the spins started along c. All the others leave it out. A small change in an actinide's spin doesn't show that the coupling matters little.", "The moments on plutonium are the spins alone, without the orbital moment, which opposes the spin and is usually as large or larger. The real moments on plutonium, and their order, may be quite different, or they may vanish."], "caution": "Some of these results are doubtful; see the notes after them.", "values": {"magnetic_order": "ferromagnetic", "kind_of_order_is_decided_in_this_method": false, "net_moment_μB_per_formula_unit": 4.0, "magnetisation_T": 0.15, "site_moments_μB": {"Pu": 3.86}, "with_spin_orbit": {"sizes_of_spin_moments_μB": {"Pu": 3.67}, "net_spin_moment_μB_per_formula_unit": 3.85}, "without_it_on_the_same_k_points": {"sizes_of_spin_moments_μB": {"Pu": 3.86}, "net_spin_moment_μB_per_formula_unit": 4.0}, "list_of_orders": [{"order": "spins opposed in 2/3 of the Pu–Pu pairs at 7.52 Å and 1/3 at 7.60 Å", "energy_meV_per_magnetic_atom": -0.1}, {"order": "parallel spins", "energy_meV_per_magnetic_atom": 0}, {"order": "spins opposed in 2/3 of the Pu–Pu pairs at 7.52 Å and 2/3 at 7.60 Å", "energy_meV_per_magnetic_atom": 0.0}, {"order": "spins opposed in none of the Pu–Pu pairs at 7.52 Å and all at 7.60 Å", "energy_meV_per_magnetic_atom": 0.3}]}, "structure": {"cell": {"a": 10.686}, "sites": [["Cs", "8c", 0.25, 0.25, 0.25], ["Pu", "4a", 0, 0, 0], ["Cl", "24e", 0.2435, 0, 0]], "relaxed_in": "r²SCAN+U (U = 1 eV on Pu)", "starting_structure": "a calculated one from the Alexandria database"}, "ground_state": {"method": "r²SCAN+U", "program": "dft", "energy_above_hull_meV_per_atom": 0}, "notes_on_the_results": {"notes": ["By their coarse meshes of k-points, the list's energies can be several meV off.", "The magnetic order is undecided, since the lowest states are too close to rank with confidence. One of them has opposed spins and no net moment, and the values are for another. The spins lie 7.5 Å or more apart and hardly couple, so they would be paramagnetic at all but the lowest temperatures.", "No state is clearly lower than this one, of those found from four collinear starts. The list's distances and energies, per Pu, are from rougher runs with fewer k-points, on the structure relaxed from parallel spins. With the full k-points, and relaxed only where that promised a gain, the best other state lies 0.1 meV per Pu lower. That is so slight that parallel spins are shown by convention. In the rougher runs, an opposed order at +0.3 meV per Pu has a gap in r²SCAN+U that is 0.16 eV wider than parallel spins'.", "An order of the f orbitals strains the crystal by up to 1.1% and shifts atoms by up to 0.03 Å, which is averaged out in the structure that is given.", "The electrons with a U may settle in several states, and this is the lowest that a search found in this cell. The orbitals with a U have less symmetry than the starting structure, and the atoms were free to follow. An order of f orbitals can distort a crystal far more here than it really does. A run that starts from free atoms' orbitals, with high parallel spins, ends instead in another insulating state. That lies 26 meV per atom above the lowest state that a search of the orbitals finds, with both on a starting guess that a learned potential had relaxed and DFT hadn't."]}}